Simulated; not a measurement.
{"formula": "Na2BaSrBr6", "space_group": "R3", "property": "relaxed structure and formation energy", "method": {"name": "r²SCAN+rVV10", "program": "dft"}, "notes": ["A learned potential took the relaxation's first steps, and DFT finished it. No distortion of lower symmetry was looked for, except any that an order of spins or orbitals brings, so the crystal may be unstable against one.", "The hull is built from a list of measured and predicted phases of these elements, in the same method. Most of those were relaxed by a learned potential and then loosely by DFT, which in a few left the potential's cell as it was.", "A label such as Na1 counts that element's sites, in the structure's order.", "The formation energy is relative to bcc Na, bcc Ba, fcc Sr (ferromagnetic in r²SCAN+rVV10, unlike the real metal; the moments lower that metal by about 8 meV per Sr atom) and solid Br₂.", "Our list of phases has no other structure of this formula, so none was compared.", "The gap of a halide in r²SCAN+rVV10 is typically 25 to 35% too narrow, by our tests."], "structure": {"cell": {"a": 7.639, "c": 20.05}, "sites": [["Na", "3a", 0, 0, 0], ["Na", "3a", 0, 0, 0.4947], ["Ba", "3a", 0, 0, 0.2057], ["Sr", "3a", 0, 0, 0.6969], ["Br", "9b", 0.022, 0.3176, 0.0916], ["Br", "9b", 0.0163, 0.6174, 0.259]], "relaxed_in": "r²SCAN+rVV10", "before_relaxation": {"source": "a calculated one from the Alexandria database", "space_group": "R3", "cell": {"a": 7.791, "c": 20.798}, "sites": [["Na", "3a", 0, 0, 0], ["Na", "3a", 0, 0, 0.4955], ["Ba", "3a", 0, 0, 0.2019], ["Sr", "3a", 0, 0, 0.6958], ["Br", "9b", 0.0124, 0.3152, 0.0937], ["Br", "9b", 0.0215, 0.6313, 0.2625]]}}, "values": {"formation_energy_eV_per_atom": -2.152, "energy_above_hull_meV_per_atom": 64, "cohesive_energy_eV_per_atom": 3.69, "band_gap_eV": 5.03, "gap_is_direct": true, "least_direct_gap_eV": 5.03, "density_g_per_cm3": 3.69, "volume_Å3_per_atom": 33.78, "magnetic_order": "none", "dimensions_of_bonding": 3, "is_polar": true, "nearest_neighbours_Å": {"Na–Br": 2.87, "Sr–Br": 3.04, "Ba–Br": 3.17}, "neighbours": {"Na1": "6 Br (3 at 2.87 and 3 at 2.98 Å) [NaBr₆ octahedron, angles 85 to 96°]", "Na2": "6 Br (3 at 2.89 and 3 at 2.99 Å) [NaBr₆ octahedron, angles 82 to 99°]", "Ba": "6 Br (3 at 3.17 and 3 at 3.28 Å) [BaBr₆ octahedron, angles 77 to 109°]", "Sr": "6 Br (3 at 3.04 and 3 at 3.08 Å) [SrBr₆ octahedron, angles 79 to 105°]", "Br1": "2 Na at 2.89 and 2.98 Å, 1 Sr at 3.04 Å and 1 Ba at 3.28 Å", "Br2": "2 Na at 2.87 and 2.99 Å, 1 Sr at 3.08 Å and 1 Ba at 3.17 Å"}, "lowest_mixture_of_other_formulas": [{"formula": "Ba2SrBr6", "space_group": "P-62m", "share_of_atoms": 0.45, "formation_energy_eV_per_atom": -2.517, "structure_is_by_analogy": true}, {"formula": "NaBr", "space_group": "Fm-3m", "share_of_atoms": 0.4, "formation_energy_eV_per_atom": -1.8, "structure_is_from": "the Materials Project"}, {"formula": "SrBr2", "space_group": "P4/n", "share_of_atoms": 0.15, "formation_energy_eV_per_atom": -2.424, "structure_is_from": "the Materials Project"}], "energy_above_that_mixture_meV_per_atom": 64}, "notes_on_the_results": {"notes": ["Through its 6 Br, Na1 shares a face with 1 Ba, edges with 3 Sr, and corners with 6 Na (Na–Br–Na 137 to 145°) and 3 Ba. Through its 6 Br, Na2 shares a face with 1 Sr, edges with 3 Ba, and corners with 6 Na (Na–Br–Na 137 to 145°) and 3 Sr. Through its 6 Br, Ba shares a face with 1 Na, edges with 3 Na, and corners with 3 Na and 6 Sr. Through its 6 Br, Sr shares a face with 1 Na, edges with 3 Na, and corners with 3 Na and 6 Ba.", "No moments survive from a start with parallel spins.", "The band gap is direct, at Γ."], "on_the_method": {"known_error": "On compounds with a large volume per atom in our tests, it missed measured formation enthalpies by 0.06 eV per atom and volumes by 1.7% on average. Its competing phases and elements may have used any of our builds. Put on one zero, their energies agreed within 0.13 meV per atom in nine of ten, but about one magnetic run in fifty ended in another state."}}, "run_times": {"relaxation_and_ground_state": ["The learned potential PET-MAD, first guess at the structure, which DFT may not use (10 atoms): 15 s on 4 vCPUs (Intel Xeon).", "r²SCAN+rVV10 single point, 2 runs (10 atoms): 15 s (3×3×3 k-mesh, spin-polarised) and 18 s (5×5×5 k-mesh) on 4 vCPUs (Intel Xeon).", "r²SCAN+rVV10 relaxation (10 atoms, 3×3×3 k-mesh, 5 steps): 10 s on 4 vCPUs (Intel Xeon).", "r²SCAN+rVV10 single point with band energies (10 atoms, 3×3×3 k-mesh, bands at 50 k-points): 8 s on 16 vCPUs (Intel Xeon).", "r²SCAN+rVV10 single point with band energies (10 atoms, 3×3×3 k-mesh, bands at 3 k-points): 10 s on 4 vCPUs (Intel Xeon).", "Together these used 6.7 vCPU-minutes."]}}